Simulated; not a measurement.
{"formula": "NaTeO2Br", "space_group": "P2_1/m", "property": "relaxed structure and formation energy", "method": {"name": "r²SCAN", "program": "our DFT code", "known_error": "On oxides and halides in our tests, it missed measured formation enthalpies by 0.07 eV per atom and volumes by 1% on average. Its competing phases and elements may have used any of our builds. Put on one zero, their energies agreed within 0.13 meV per atom in nine of ten, but about one magnetic run in fifty ended in another state."}, "notes": ["A learned potential took the relaxation's first steps, and DFT finished it. No distortion of lower symmetry was looked for, except any that an order of spins or orbitals brings, so the crystal may be unstable against one.", "The values with spin–orbit coupling rest on a further run, with no atom moved. All the others leave it out. In our tests on six compounds, our DFT code and VASP differed by 0.01 eV per atom on average in the coupling's effect on the formation energy.", "The hull is built from a list of measured and predicted phases of these elements, in the same method. Most of those were relaxed by a learned potential and then loosely by DFT, which in a few left the potential's cell as it was.", "A label such as O1 counts that element's sites, in the structure's order.", "The formation energy is relative to bcc Na, trigonal Te, solid Br₂ and O₂ molecules.", "Our list of phases has no other structure of this formula, so none was compared.", "The gap in r²SCAN is typically 20 to 30% too narrow, by our tests."], "structure": {"cell": {"a": 6.796, "b": 4.059, "c": 7.431, "beta": 101.91}, "sites": [["Na", "2e", 0.181, 0.25, 0.4209], ["Te", "2e", 0.1592, 0.25, 0.9105], ["Br", "2e", 0.5279, 0.25, 0.7353], ["O", "2e", 0.0133, 0.25, 0.6757], ["O", "2e", 0.9414, 0.25, 0.0677]], "relaxed_in": "r²SCAN", "before_relaxation": {"source": "a calculated one from the Alexandria database", "space_group": "P2_1/m", "cell": {"a": 6.864, "b": 4.122, "c": 7.541, "beta": 101.47}, "sites": [["Na", "2e", 0.1812, 0.25, 0.4203], ["Te", "2e", 0.1575, 0.25, 0.9074], ["Br", "2e", 0.5195, 0.25, 0.737], ["O", "2e", 0.0087, 0.25, 0.6748], ["O", "2e", 0.9396, 0.25, 0.0683]]}}, "values": {"formation_energy_eV_per_atom": -1.282, "energy_above_hull_meV_per_atom": 74, "cohesive_energy_eV_per_atom": 3.35, "band_gap_eV": 2.72, "gap_is_direct": false, "least_direct_gap_eV": 3.17, "density_g_per_cm3": 4.35, "volume_Å3_per_atom": 20.06, "magnetic_order": "none", "formation_energy_with_spin_orbit_eV_per_atom": -1.271, "band_gap_with_spin_orbit_eV": 2.63, "least_direct_gap_with_spin_orbit_eV": 3.07, "dimensions_of_bonding": 3, "is_polar": false, "nearest_neighbours_Å": {"Te–O": 1.82, "Na–O": 2.4, "Na–Br": 2.96}, "neighbours": {"Na": "4 O (1 at 2.40, 2 at 2.45 and 1 at 2.79 Å) and 3 Br (1 at 2.96 and 2 at 3.21 Å)", "Te": "4 O (1 at 1.82, 1 at 2.07 and 2 at 2.16 Å) and 1 Br at 3.05 Å", "Br": "3 Na (1 at 2.96 and 2 at 3.21 Å) and 1 Te at 3.05 Å", "O1": "1 Te at 1.82 Å and 3 Na (1 at 2.40 and 2 at 2.45 Å)", "O2": "3 Te (1 at 2.07 and 2 at 2.16 Å) and 1 Na at 2.79 Å"}, "shortest_distances_of_other_pairs_Å": {"Na–Na": 3.57}, "lowest_mixture_of_other_formulas": [{"formula": "TeO2", "space_group": "P4_32_12", "share_of_atoms": 0.6, "formation_energy_eV_per_atom": -1.056, "structure_is_from": "the Materials Project"}, {"formula": "NaBr", "space_group": "Fm-3m", "share_of_atoms": 0.4, "formation_energy_eV_per_atom": -1.807, "structure_is_from": "the Materials Project"}], "energy_above_that_mixture_meV_per_atom": 74}, "notes_on_the_results": {"notes": ["Through its 3 Br and 4 O, Na shares edges with 6 Na and 3 Te, and corners with 3 Te. Through its 1 Br and 4 O, Te shares edges with 3 Na and 2 Te, and corners with 3 Na and 2 Te (Te–O–Te 140°).", "No moments survive from a start with parallel spins.", "The band gap is indirect, from the zone-boundary point k = (0.5, 0, −0.5) to a point near k = (0.22, 0.36, −0.5). The least direct gap lies at a point near k = (0.12, 0.33, −0.37). Here k is in the reciprocal axes of the conventional cell."]}, "run_times": {"relaxation_and_ground_state": ["The learned potential PET-MAD, first guess at the structure, which DFT may not use (10 atoms): 10 s on 4 vCPUs (Intel Xeon).", "Our DFT code, r²SCAN single point, 3 runs (10 atoms): from 11 s (32 k-points) to 34 s (180 k-points) on 4 vCPUs (Intel Xeon), summing to 61 s.", "Our DFT code, r²SCAN relaxation (10 atoms, 48 k-points, 7 steps): 16 s on 4 vCPUs (Intel Xeon).", "Our DFT code, r²SCAN single point with band energies, 3 runs (10 atoms, 48 k-points): from 16 s (bands at 102 k-points) to 23 s (bands at 49 k-points) on 4 vCPUs (Intel Xeon), summing to 55 s.", "Our DFT code, r²SCAN+SOC single point with band energies (10 atoms, 32 k-points, bands at 16 k-points): 4 s on 16 vCPUs (AMD EPYC).", "Together these used 11 vCPU-minutes."]}}